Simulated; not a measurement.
{"formula": "Ba4AgP", "space_group": "P4/mmm", "property": "optical response and colour of a metal", "method": {"name": "r²SCAN", "program": "dft", "known_error": "In our tests on 21 metals, its reflectance near 633 nm missed the measured one by 4 percentage points in the median, but by 19 to 28 in copper, TiN and AuAl₂, and in an earlier test by 38 in VN."}, "notes": ["The spectrum is that of independent particles, without local fields or spin–orbit coupling. The free electrons' damping isn't calculated, but taken as 0.1 eV. The transitions between bands are smeared by 0.1 eV, and their lifetimes, which would smooth peaks and dips, are left out.", "A reflectance is a flat surface's at normal incidence, and the colour is that of its mirror reflection in daylight. They and ε are means over polarisations. The film is free-standing and has that mean ε, and the sunlight is AM1.5G. The sphere is far smaller than the wavelength, and a value for a range is a mean over photon energy. The dip is the lowest clear local minimum from 390 to 750 nm, and its place is only rough.", "These are the figures of the magnetic order that is given, and can change much with that order. The plasma energy and colour can be far off if the moments are false.", "The lowest plasmon is taken as the first energy at which ε₁ rises through zero with an ε₂ under 2, or under 5 if that zero is sharp. The strongest peak of energy loss can lie far higher. Over 8 eV ε₁ often grazes zero, so the plasmon can be many eV wide, and another zero could have counted. Its energy hasn't been tested against measurement.", "The remaining notes are on the crystal's structure and ground state.", "r²SCAN can give a metal moments that are too large, or that the real one lacks, and can choose the wrong order."], "structure": {"cell": {"a": 5.561, "c": 8.01}, "sites": [["Ba", "4i", 0, 0.5, 0.2664], ["Ag", "1a", 0, 0, 0], ["P", "1d", 0.5, 0.5, 0.5]], "relaxed_in": "r²SCAN", "starting_structure": "a calculated one from the Alexandria database"}, "values": {"unscreened_plasma_energy_of_free_electrons_eV": 2.13, "least_unscreened_plasma_energy_over_polarisations_eV": 1.66, "polarisation_of_plasmon_and_onset": "across c", "lowest_plasmon_eV": 8.33, "interband_onset_eV": null, "reflectance_percent": {"450 nm": 37, "550 nm": 23, "633 nm": 19, "650 nm": 18}, "permittivity_at_633_nm": {"ε1": 4.0, "ε2": 3.8}, "dip_in_reflectance": {"wavelength_nm": 660, "reflectance_percent": 18}, "interband_ε2": {"0.5 eV": 34, "0.75 eV": 30, "1 eV": 11, "1.25 eV": 4.7, "1.5 eV": 3.2, "2 eV": 3.8, "3 eV": 9.7, "5 eV": 4.4}, "colour_CIELAB": {"L*": 56, "a*": -1, "b*": -18, "C*": 18}, "sunlight_absorbed_by_an_opaque_piece_percent": 60, "daylight_through_a_10_nm_film_percent": 60, "width_of_hyperbolic_range_eV": 0.0, "absorption_of_a_small_sphere_in_water_um2_per_um3": {"400 to 700 nm": 14, "700 to 1350 nm": 19}, "mean_interband_ε2_from_800_to_2500_nm": 15}, "ground_state": {"method": "r²SCAN", "program": "dft", "energy_above_hull_meV_per_atom": 61, "magnetic_order": "ferrimagnetic"}, "notes_on_the_results": {"notes": ["The free electrons' plasma energy is 2.13 eV (2.3 across c and 1.7 along c). The plasmon is given for light polarised across c, where the crystal conducts best. That polarisation's ε₁ first rises through zero at 1.67 eV, but with an ε₂ of 2.7 that is too damped to count as a plasmon. With such a loss a zero counts only if its width is under a fifth of its energy, and this one's width is 0.51 eV. The lowest zero that is sharp, or has little loss, is the plasmon at 8.33 eV.", "Up to 8 eV, the mean ε₂ of the transitions between bands has a local peak of 11 at 2.8 eV. For light polarised across c, the ε₂ of the transitions between bands is already over 1 at 0.3 eV, the lowest energy that is looked at, so no onset is given. A clear window, in which it stays under 1 just above the plasmon, is looked for only where the plasmon lies under 5 eV.", "At 633 nm, by axis, ε is 2.6 + 2.6i across c and 6.7 + 6.3i along c. Depending on the polarisation, it reflects 14% across c and 29% along c, a contrast of 15 points.", "Between 0.5 and 5 eV, a small sphere of it in water absorbs with its most prominent peak at 1.43 eV, where its cross-section for each volume is 39 μm² per μm³ and ε is −3.2 + 2.9i for the polarisation that absorbs most. By 5 eV that cross-section has risen further, to 61. The sphere's plasmon needs ε₁ near −3.5 and a small ε₂.", "From 3.73 eV to 4.66 eV, ε₁ is negative for one polarisation and positive for another, and that is the widest of several such stretches. But to count as hyperbolic it has to be larger in size than ε₂ in both, and no such range is 0.05 eV wide. Within that stretch it comes nearest at 3.97 eV, where ε is 0.96 + 4.6i across c and −0.82 + 4.0i along c."]}, "run_times": {"this_property": ["r²SCAN single point with independent-particle optics (6 atoms, 384 k-points, 192-point k-mesh for the optics, 118 bands, k·p interpolation between the k-points, spin-polarised): 1.8 min on 4 vCPUs (AMD EPYC)."]}}